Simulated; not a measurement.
{"formula": "Ba3GaO5", "space_group": "I4/mcm", "property": "lattice thermal conductivity", "of": {"temperature_K": 300}, "method": {"name": "harmonic phonons by finite displacements in r²SCAN", "program": "The DFT code for the forces and phonopy 4.13 for the interpolation, with our own scripts for the force constants and sums"}, "notes": ["The electrons are smeared by 0.15 eV, which weakens any anomaly that comes from the Fermi surface.", "The k-points can move a metal's low modes far: in our tests a denser mesh raised one by half in one metal, and made a large imaginary one real in another.", "The spectrum is that of this magnetic state, and weak moments that the real metal lacks could hide an instability.", "r²SCAN can invent an imaginary mode in a magnetic metal: in our test it gave a stable ferromagnet (hcp Co) a large one, in two programs.", "Wavevectors q are in the reciprocal axes of the conventional cell.", "The remaining notes are on the crystal's structure and ground state.", "Without a U, r²SCAN can turn an insulating oxide or halide with moments into a metal.", "r²SCAN can give a metal moments that are too large, or that the real one lacks, and can choose the wrong order."], "caution": "Some of these results are doubtful; see the notes after them.", "values": {"conductivity_W_per_m_K": null}, "structure": {"cell": {"a": 7.233, "c": 11.838}, "sites": [["Ba", "4a", 0, 0, 0.25], ["Ba", "8h", 0.1745, 0.6745, 0], ["Ga", "4b", 0, 0.5, 0.25], ["O", "4c", 0, 0, 0], ["O", "16l", 0.1401, 0.6401, 0.3489]], "relaxed_in": "r²SCAN", "starting_structure": "a calculated one from the Alexandria database"}, "ground_state": {"method": "r²SCAN", "program": "dft", "energy_above_hull_meV_per_atom": 57, "magnetic_order": "ferromagnetic"}, "notes_on_the_results": {"notes": ["No conductivity was calculated, since the Boltzmann equation needs every phonon to be real.", "Harmonic force constants are symmetric, but those from this crystal's frozen waves depart from that by up to 2.5 eV/Å², where under 0.01 is usual. So the waves' forces are unsound, perhaps because the electrons didn't keep one state as the atoms moved, and they don't show whether the crystal would distort. None of the spectrum's numbers counts as a value.", "The imaginary modes weren't calculated again with more k-points, although too few can make one where the bands are steep.", "There are imaginary modes at 4 of the 4 wavevectors that were calculated. The lowest calculated mode is 477i cm⁻¹ at the zone-boundary point q = (0, 0, 1). It has 67% of its kinetic energy on O and 33% on Ba, and moves the atoms mostly perpendicular to c. O moves furthest."], "on_the_method": {"known_error": "This calculation's forces are unsound, so the errors that the method had in our tests don't apply to it."}}, "run_times": {"this_property": ["r²SCAN single point (18 atoms, 128 k-points, spin-polarised): 40 s on 4 vCPUs (AMD EPYC).", "r²SCAN single point, 41 runs (spin-polarised): from 60 s (18 atoms, 128 k-points) to 8.3 min (36 atoms, 64 k-points) on 16 vCPUs (AMD EPYC), summing to 2.7 h.", "phonopy, phonon spectrum and thermal properties from given force constants (18 atoms): 2 s on 4 vCPUs (Intel Xeon).", "phonopy, phonon density of states from given force constants (18 atoms): 2 s on 4 vCPUs (Intel Xeon).", "Together these used 43 vCPU-hours."]}}